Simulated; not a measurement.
{"formula": "Li2CaSiO4", "space_group": "I-42m", "property": "piezoelectric response", "method": {"name": "r²SCAN, from the Berry phases and stresses of strained cells, the Born charges and the vibrations at Γ, at 0 K", "program": "dft", "known_error": "In our tests of r²SCAN on three crystals like wurtzite, d₃₃ was 2 to 20% from the measured one, and a soft crystal's coefficients, or those whose electrons' and atoms' parts largely cancel, can be much further off."}, "notes": ["The coefficients are the independent ones of one domain, in Voigt's notation, with x along a and y in the plane of a and b. e is for a held strain, and d for a free crystal. Both change sign in the inverted crystal.", "The remaining notes are on the crystal's structure and ground state.", "The gap in r²SCAN is typically 20 to 30% too narrow, by our tests."], "structure": {"cell": {"a": 5.029, "c": 6.459}, "sites": [["Li", "4d", 0, 0.5, 0.25], ["Ca", "2a", 0, 0, 0], ["Si", "2b", 0, 0, 0.5], ["O", "8i", 0.1905, 0.1905, 0.3571]], "relaxed_in": "r²SCAN", "starting_structure": "a measured one from the Crystallography Open Database"}, "values": {"largest_longitudinal_e_C_per_m2": 0.89, "largest_longitudinal_d_pC_per_N": 7.2, "largest_shear_d_pC_per_N": 25.2, "size_of_hydrostatic_d_pC_per_N": 0.0, "largest_longitudinal_g_mV_m_per_N": 79.4, "largest_thickness_coupling_k2_percent": 4.9, "largest_shear_thickness_coupling_k2_percent": 13.7, "largest_clamped_film_e31f_C_per_m2": 1.41, "largest_harvesting_figure_GPa": 18.8, "e_C_per_m2": {"e14": -0.45, "e36": -1.41}, "d_pC_per_N": {"d14": -6.2, "d36": -25.2}, "elastic_constants_GPa": {"C11": 234, "C12": 50.3, "C13": 74.9, "C33": 109, "C44": 71.9, "C66": 56.0}}, "ground_state": {"method": "r²SCAN", "program": "dft", "energy_above_hull_meV_per_atom": 0, "magnetic_order": "none"}, "notes_on_the_results": {"notes": ["The longitudinal e is largest in size along (x, y, z) = (0.58, 0.58, 0.58), at −0.89 C/m². Of that, +0.29 comes from the electrons with the atoms held, and −1.18 from the atoms' shifts.", "A plate's most nearly longitudinal thickness vibration has a coupling k² of up to 4.9%, with the plate's normal along (x, y, z) = (0.56, 0.56, 0.60). Along it, the static permittivity with the cell held is 9.3, and the stiffness against stretching is 196 GPa. A shear thickness vibration's k² is up to 13.7%, with the normal along (x, y, z) = (0.76, 0.00, 0.65). Its motion is along (x, y, z) = (0.00, 1.00, 0.00), with an e of 0.92 C/m² in size and a stiffness at zero field of 62.7 GPa. The static permittivity along that normal is 9.5.", "In a film that its substrate holds in the plane, the transverse coefficient e₃₁,f, which is the charge on its faces for a stretch in the plane, is up to 1.41 C/m² in size, with the film's normal along c. With that normal, e₃₁,f is −1.41 C/m² for a stretch along (x, y, z) = (0.71, 0.71, 0.00), against +1.41 for one across that. Of the −1.41, +0.20 comes from the electrons with the atoms held, and −1.61 from the atoms' shifts, to which the vibration at 194 cm⁻¹ (69% Ca and 25% O, by kinetic energy) gives −0.93. The harvesting figure e₃₁,f²/ε is up to 18.8 GPa, with the normal along c, where the film's relative permittivity is 11.9.", "In size, the largest longitudinal d is 7.2 pC/N, along (x, y, z) = (0.58, 0.58, 0.58). The largest voltage coefficient g of a plate with electrodes on its faces, which is d over the free crystal's permittivity, both along its normal, is 79.4 mV m/N, along (x, y, z) = (0.62, 0.62, 0.49). The largest shear coefficient of any cut is 25.2 pC/N in size, with the field along c, and the shear in the plane normal to the field. The crystal isn't polar, so an equal pressure on all sides gives no polarisation."]}, "run_times": {"this_property": ["r²SCAN DFPT Γ-point phonons, permittivity and Born charges with their ground state (8 atoms, 5×5×5 k-mesh, further k-points of its own for the field's response): 25 s on 4 vCPUs (AMD EPYC).", "r²SCAN single point with Berry-phase polarisation, 5 runs (8 atoms, 5×5×5 k-mesh): 5 to 7 s each on 4 vCPUs (AMD EPYC), summing to 31 s.", "Together these used 3.7 vCPU-minutes."]}}